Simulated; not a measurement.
{"formula": "C6H8Mn3O10P2", "space_group": "P2_1/c", "property": "effective masses", "method": {"name": "r²SCAN+rVV10 without spin–orbit coupling or phonons, as the bare bands' conductivity masses, averaged over each edge's carriers at 300 K", "program": "The DFT code and BoltzTraP2 26.3.1", "known_error": "We have no test on magnets or on bands as narrow as its holes', whose masses depend strongly on the functional, and whose real carriers often hop as small polarons."}, "notes": ["A carrier's mass is the harmonic mean over directions.", "The distance to the next band is the least at one k-point, among the states within 0.1 eV of the edge.", "A density-of-states mass is that of one band with both spins which would hold as many carriers.", "The moments are held in their order, which a real crystal may have lost at 300 K. Another order, even of nearly the same energy, can halve or double a heavy mass.", "Coordinates of k are in the reciprocal axes of the conventional cell.", "The remaining notes are on the crystal's structure and ground state.", "Without a U, the gap in r²SCAN+rVV10 of a compound with moments on an open d shell can be several times too narrow.", "r²SCAN+rVV10 can choose the wrong magnetic order, or give one to a crystal that really has none."], "caution": "The crystal's structure or ground state is in some doubt; see the notes after the results.", "values": {"electron_mass_mₑ": 2.0, "electron_masses_by_direction_mₑ": {"at 5° from c": 1.8, "along b": 2.1, "at 5° from the normal to the bc plane": 2.1}, "electron_density_of_states_mass_mₑ": 0.91, "effective_density_of_conduction_states_at_300_K_per_cm3": 2.2e+19, "conduction_bottom_at": "Γ", "distance_to_the_next_conduction_band_of_its_spin_eV": 0.54, "distance_to_the_conduction_bottom_of_the_other_spin_eV": 0.11, "hole_mass_mₑ": 3.9, "hole_masses_by_direction_mₑ": {"along b": 2.6, "at 2° from c": 2.9, "at 2° from the normal to the bc plane": 19}, "hole_density_of_states_mass_mₑ": 5.9, "effective_density_of_valence_states_at_300_K_per_cm3": 3.6e+20, "valence_top_at": "zone-boundary point k = (0.5, 0, 0)", "distance_to_the_next_valence_band_of_its_spin_eV": 0.0, "distance_to_the_valence_top_of_the_other_spin_eV": 0.75}, "structure": {"cell": {"a": 8.133, "b": 9.31, "c": 9.141, "beta": 104.23}, "sites": [["Mn", "2a", 0, 0, 0], ["Mn", "4e", 0.0732, 0.1345, 0.6126], ["H", "4e", 0.3623, 0.7129, 0.6476], ["H", "4e", 0.3675, 0.6523, 0.8298], ["H", "4e", 0.421, 0.5903, 0.4274], ["H", "4e", 0.4356, 0.5352, 0.2493], ["C", "4e", 0.3412, 0.7464, 0.7561], ["C", "4e", 0.3577, 0.1612, 0.1327], ["C", "4e", 0.4541, 0.6282, 0.3247], ["P", "4e", 0.1207, 0.7132, 0.2301], ["O", "4e", 0.0128, 0.6512, 0.6813], ["O", "4e", 0.0719, 0.5924, 0.1113], ["O", "4e", 0.0879, 0.6724, 0.3829], ["O", "4e", 0.26, 0.0575, 0.0909], ["O", "4e", 0.3113, 0.2089, 0.6412]], "relaxed_in": "r²SCAN+rVV10", "starting_structure": "a measured one from the Crystallography Open Database"}, "ground_state": {"method": "r²SCAN+rVV10", "program": "dft", "energy_above_hull_meV_per_atom": 125, "magnetic_order": "ferrimagnetic", "kind_of_order_is_decided_in_this_method": false}, "notes_on_the_results": {"notes": ["The remaining notes are on the crystal's structure and ground state.", "The magnetic order is undecided, since the lowest states are too close to rank with confidence.", "The gap depends on the order: in r²SCAN+rVV10 and on the same k-points, another state, with opposed spins and no net moment, has a gap that is 0.10 eV wider."]}, "run_times": {"this_property": ["r²SCAN+rVV10 single point with band energies, 5 runs (58 atoms, 72 k-points, spin-polarised): from 59 s (bands at 32 k-points) to 3.2 min (bands at 320 k-points) on 16 vCPUs (AMD EPYC), summing to 12 min.", "BoltzTraP2, band interpolation and Boltzmann transport (58 atoms, 13 bands, 485 irreducible k-points): 5 s on 4 vCPUs (Intel Xeon).", "Together these used 3.1 vCPU-hours."]}}